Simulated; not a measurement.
{"what": "The passage of one In atom through monolayer InSe with no defect.", "series": ["Metals through monolayer InSe with no defect (the metal changes)", "In through openings in monolayer InSe (the opening changes)", "In through sheets with no defect (the sheet changes)"], "method": "Plane-wave PAW DFT in our DFT code, with a smooth cutoff about 450 eV, Gaussian smearing of 0.01 eV, a dipole correction and a search for lower electronic states at each minimum and top. Structures, and every value that names no other method, are from r²SCAN+rVV10 on Γ alone, at its own lattice constant. The values of HSE06+rVV10, rev-vdW-DF2, RPBE are single points at those structures, and not their own minima or saddles. HSE06's rVV10 has our DFT code's own fitted damping. RPBE has no dispersion. Each value under energies includes the change that r²SCAN+rVV10 gave on a Γ-centred 3×3 k-mesh. The periodic cell is neutral, with one guest, and the sheet free-standing, with no substrate, metal film or field. Energies are static, with no zero-point or thermal terms, and with collinear spin and no spin–orbit coupling.", "search": "The learned potential PET-MAD-S 1.6 proposed the structures: it dropped the atom on up to ten spots of each face (or of one, where they're alike) and put it at 16 random places in the sheet, all within 2.9 Å of the cell's middle, and relaxed 4 ways through, of which 2 had their minima relaxed in DFT. The minima and tops given here were then relaxed in r²SCAN+rVV10, with every atom free and the cell fixed, the tops by a climbing elastic band. The atom was also dropped on any of the usual sites that those lacked in r²SCAN+rVV10 itself. The path is the lowest over all those hops, which may be joined through copies by symmetry. Hops that looked far lower than the highest weren't climbed. No path was tried on which the atom stays behind in place of one of the sheet's, so a lower route may exist. Bands were split at their relaxed dips, which then count as stops. The landings and the path were chosen on the coarser k-mesh. In choosing the deepest minimum, one more within 0.15 eV of the lowest was also compared on the finer one.", "lab_check": "The barriers are unchecked, as we found no measured one for a metal's passage through a known opening. Against related measurements, mostly on supported sheets or bulk crystals, r²SCAN+rVV10 missed two of our marks. Taking a top under the free atom's energy plus 0.3 eV as passable, it gave 4 of 5 reported outcomes (3 of them inferred with DFT's help), but not the only one that was blocked, Au at bilayer silica. For K on graphene it gave a binding 46% (0.46 eV) stronger, and a height just over 7% lower, than those on graphite, against marks of 25% and 7%. It met our marks on 6 bond lengths in graphene's holes (1.2% off on average; 4 are EXAFS fits of N-doped carbon powders) and on adatoms' sites and magnetism (5 of 6 right, but not Co's site).", "known_errors": "The search can miss a lower path or minimum. A second one, with other random starts and twice the effort, moved 5 of 58 random cases' barriers by over 0.1 eV: one down by 0.4 eV (53%), and four up by 8 to 14%. Another learned potential led DFT to a barrier over 0.1 eV lower in 2 of 27 (by 4 to 5%), and to such a deeper minimum in 1 of 28 (by 7% of its binding). Cells about twice as large moved 10 barriers by 0.05 eV on average (1.5% of their mean, but 45% of the smallest), and their binding energies by up to 7%, though the cases that depend most on the k-mesh weren't among them. In 4 cases VASP, on the same structures, differed by up to 0.02 eV in the barrier (at most 8%) and up to 0.13 eV in the binding energy (29% of that one).", "definitions": "A minimum counts if the guest has pulled none of the sheet's atoms from its place, or else only where no other was found. A landing is the lowest such one that an atom dropped from that side relaxed into, which can lie within the sheet, or at which the proposed paths stopped at over 3.2 Å from the middle on that side, if the way from there has the same top. A barrier is the path's top over that landing, so it leaves out the energy to get away again afterwards. The binding energy is the free atom's and the empty sheet's, less that of the deepest minimum that counts, which needn't lie on the path. A height is over the sheet's middle plane, as that lies about the atom. The solid metal is tetragonal In. An atom is out of its place if it has lost over half of its bonds or, except at a landing, if the guest has taken its site. Such exchanges weren't searched for, and can lie much deeper.", "doubts": ["Some of these results are doubtful; see the notes after them."], "empty_sheet": {"cell": "In32Se32", "unstrained_lattice_constant_A": 4.007, "faces_are_alike": true, "widest_straight_channel_radius_to_the_nuclei_A": 2.31, "cell_moment_muB": {"r²SCAN+rVV10": 0.0, "HSE06+rVV10": 0.0, "rev-vdW-DF2": 0.0, "RPBE": 0.0}, "highest_filled_and_lowest_empty_level_from_the_upper_vacuum_eV": {"r²SCAN+rVV10": [-6.32, -4.19], "HSE06+rVV10": [-6.59, -4.11]}}, "free_atom_moment_muB": {"r²SCAN+rVV10": 1.0, "HSE06+rVV10": 1.0, "rev-vdW-DF2": 1.0, "RPBE": 1.0}, "energies": {"barrier_from_above_eV": {"r²SCAN+rVV10": 1.59, "HSE06+rVV10": 1.58, "rev-vdW-DF2": 1.93, "RPBE": 2.01}, "binding_energy_eV": {"r²SCAN+rVV10": 1.1, "HSE06+rVV10": 1.13, "rev-vdW-DF2": 1.37, "RPBE": 0.75}, "top_over_the_free_atom_eV": {"r²SCAN+rVV10": 0.49, "HSE06+rVV10": 0.45, "rev-vdW-DF2": 0.56, "RPBE": 1.26}, "deepest_minimum_over_the_solid_metal_eV": {"r²SCAN+rVV10": 1.54}, "top_over_the_solid_metal_eV": {"r²SCAN+rVV10": 3.14}}, "agreement": {"barrier_from_above": "The 4 functionals span 0.43 eV (27% of r²SCAN+rVV10's value), and agree on the sign.", "binding_energy": "The 4 functionals span 0.62 eV (56% of r²SCAN+rVV10's value), and agree on the sign.", "top_over_the_free_atom": "The 4 functionals span 0.81 eV (165% of r²SCAN+rVV10's value), and agree on the sign."}, "rates": {"about": "log₁₀ of the passages a second of an atom at the upper landing, by Arrhenius's law with an assumed, and not calculated, attempt frequency of 10¹³ per second. It leaves out getting away on the far side, and the atom's leaving by easier ways.", "at_100_C": {"r²SCAN+rVV10": -8.5, "HSE06+rVV10": -8.3, "rev-vdW-DF2": -13.1, "RPBE": -14.1, "spread_in_decades": 5.8}, "at_400_C": {"r²SCAN+rVV10": 1.1, "HSE06+rVV10": 1.2, "rev-vdW-DF2": -1.4, "RPBE": -2.0, "spread_in_decades": 3.2}}, "landing_from_above": {"height_A": 4.72, "nearest_neighbours_A": {"Se": [3.06, 3.06, 3.07]}, "guest_hirshfeld_moment_muB": 0.04, "guest_bader_charge_e": 0.67, "largest_move_of_a_sheet_atom_A": 0.1, "cell_moment_muB": {"r²SCAN+rVV10": 1.0, "HSE06+rVV10": 1.0, "rev-vdW-DF2": 0.94, "RPBE": 0.99}, "about_the_moments": "On the finer k-mesh r²SCAN+rVV10 gives the cell 0.56 μB, so these moments, and the splitting of any levels, come partly from the coarser one.", "highest_filled_and_lowest_empty_level_from_the_upper_vacuum_eV": {"r²SCAN+rVV10": [-3.86, -3.8], "HSE06+rVV10": [-3.85, -3.71]}}, "top_of_the_path": {"height_A": 1.54, "nearest_neighbours_A": {"Se": [2.51], "In": [2.78, 2.98]}, "guest_hirshfeld_moment_muB": 0.09, "guest_bader_charge_e": 0.43, "sheet_bonds_opened": ["In–Se from 2.64 to 4.43 Å", "In–Se from 2.64 to 4.24 Å"], "largest_move_of_a_sheet_atom_A": 1.39, "cell_moment_muB": {"r²SCAN+rVV10": 1.0, "HSE06+rVV10": 1.0, "rev-vdW-DF2": 1.0, "RPBE": 1.0}, "highest_filled_and_lowest_empty_level_from_the_upper_vacuum_eV": {"r²SCAN+rVV10": [-5.34, -4.9], "HSE06+rVV10": [-5.48, -4.84]}, "energy_of_bending_the_sheet_alone_eV": 4.37}, "path": {"about": "From above to below, in r²SCAN+rVV10, without the finer mesh. Energies count from the landing from above, and the images' include the smearing's entropy.", "steps": [{"minimum_eV": 0.0, "height_A": 4.72, "nearest_neighbours_A": {"Se": [3.06, 3.06, 3.07]}}, {"hop": "climbed", "top_eV": 1.72, "images_height_A": [4.72, 4.89, 4.89, 4.72, 4.03, 3.54, 2.85, 2.52], "images_eV": [0.0, 0.09, 0.06, 0.51, 1.46, 1.72, 1.58, 1.51], "images_cell_moment_muB": [1.0, 1.0, 1.0, 1.0, 1.0, 1.0, 1.0, 1.0]}, {"minimum_eV": 1.51, "height_A": 2.52, "nearest_neighbours_A": {"Se": [2.45], "In": [2.78, 2.78]}}, {"hop": "climbed", "top_eV": 1.84, "images_height_A": [2.52, 1.76, 1.54, 1.3, 1.0], "images_eV": [1.51, 1.67, 1.84, 1.81, 1.46], "images_cell_moment_muB": [1.0, 1.0, 1.0, 1.0, 1.0]}, {"minimum_eV": 1.4, "height_A": 0.78, "nearest_neighbours_A": {"Se": [2.68, 2.88], "In": [2.93, 2.95, 3.02]}}, {"hop": "climbed", "top_eV": 1.64, "images_height_A": [0.81, 0.63, 0.46, 0.38, 0.26, -0.04], "images_eV": [1.4, 1.44, 1.6, 1.62, 1.64, 1.63], "images_cell_moment_muB": [1.0, 1.0, 1.0, 1.0, 1.0, 1.0]}, {"minimum_eV": 1.63, "height_A": -0.04, "nearest_neighbours_A": {"In": [2.96, 2.96, 2.96, 2.98, 2.98, 2.98]}}, {"hop": "climbed", "top_eV": 1.64, "images_height_A": [-0.04, -0.26, -0.47, -0.69], "images_eV": [1.63, 1.64, 1.6, 1.42], "images_cell_moment_muB": [1.0, 1.0, 1.0, 1.0]}, {"minimum_eV": 1.4, "height_A": -0.78, "nearest_neighbours_A": {"Se": [2.68, 2.89], "In": [2.93, 2.95, 3.02]}}, {"hop": "a copy of another by symmetry", "top_eV": 1.84, "images_height_A": [-1.0, -1.3, -1.54, -1.76, -2.52], "images_eV": [1.46, 1.81, 1.84, 1.67, 1.51], "images_cell_moment_muB": [1.0, 1.0, 1.0, 1.0, 1.0]}, {"minimum_eV": 1.51, "height_A": -2.52, "nearest_neighbours_A": {"Se": [2.45], "In": [2.78, 2.78]}}, {"hop": "climbed", "top_eV": 1.72, "images_height_A": [-2.52, -2.83, -3.54, -4.0, -4.66, -4.9, -4.88, -4.72], "images_eV": [1.51, 1.57, 1.72, 1.43, 0.56, 0.06, 0.09, 0.0], "images_cell_moment_muB": [1.0, 1.0, 1.0, 1.0, 1.0, 1.0, 1.0, 1.0]}, {"minimum_eV": 0.0, "height_A": -4.72, "nearest_neighbours_A": {"Se": [3.06, 3.06, 3.07]}}], "higher_paths_tops_eV": [1.94, 2.06]}, "structures": {"about": "Cartesian positions in Å, from r²SCAN+rVV10, of the guest and of 24 of the sheet's atoms about its way.", "cell": [[16.03, 0.0, 0.0], [-8.015, 13.882, 0.0], [0.0, 0.0, 19.0]], "empty": ["In 0.00 2.31 1.39", "In 0.00 2.31 -1.39", "Se 2.00 1.16 2.67", "Se 2.00 1.16 -2.67", "Se 0.00 4.63 2.67", "Se 0.00 4.63 -2.67", "In 2.00 -1.16 1.39", "In 2.00 -1.16 -1.39", "Se 4.01 -2.31 2.67", "Se 4.01 -2.31 -2.67", "In 4.01 2.31 1.39", "In 4.01 2.31 -1.39", "Se -4.01 -2.31 2.67", "Se -4.01 -2.31 -2.67", "In -4.01 2.31 1.39", "In -4.01 2.31 -1.39", "Se -2.00 1.16 2.67", "Se -2.00 1.16 -2.67", "In 0.00 -4.63 1.39", "In 0.00 -4.63 -1.39", "In -2.00 -1.16 1.39", "In -2.00 -1.16 -1.39", "Se 0.00 -2.31 2.67", "Se 0.00 -2.31 -2.67"], "landing_from_above": ["In 0.00 0.00 4.65", "In 0.00 2.37 1.30", "In 0.00 2.32 -1.48", "Se 1.98 1.14 2.61", "Se 2.02 1.16 -2.71", "Se 0.00 4.61 2.68", "Se 0.00 4.66 -2.69", "In 2.05 -1.18 1.30", "In 2.01 -1.16 -1.48", "Se 3.99 -2.31 2.68", "Se 4.03 -2.33 -2.69", "In 4.07 2.35 1.40", "In 4.01 2.31 -1.41", "Se -3.99 -2.31 2.68", "Se -4.03 -2.33 -2.69", "In -4.07 2.35 1.40", "In -4.01 2.31 -1.41", "Se -1.98 1.14 2.61", "Se -2.02 1.16 -2.71", "In 0.00 -4.70 1.40", "In 0.00 -4.63 -1.41", "In -2.05 -1.18 1.30", "In -2.01 -1.16 -1.48", "Se 0.00 -2.28 2.61", "Se 0.00 -2.33 -2.71"], "top_of_the_path": ["In -0.92 0.98 1.63", "In 1.01 3.13 0.91", "In -0.07 2.22 -1.50", "Se 1.87 1.10 2.61", "Se 1.98 1.09 -2.70", "Se 0.08 4.78 2.74", "Se -0.04 4.62 -2.64", "In 1.99 -1.24 1.32", "In 1.97 -1.25 -1.47", "Se 4.00 -2.31 2.64", "Se 4.02 -2.36 -2.68", "In 4.02 2.31 1.40", "In 3.98 2.26 -1.40", "Se -3.89 -2.21 2.59", "Se -4.16 -2.42 -2.90", "In -3.98 2.35 1.80", "In -3.99 2.23 -1.04", "Se -2.24 1.79 3.61", "Se -2.13 1.06 -2.59", "In 0.03 -4.72 1.27", "In 0.02 -4.70 -1.52", "In -1.90 -1.55 1.02", "In -2.04 -1.44 -1.72", "Se 0.02 -2.45 2.59", "Se 0.09 -2.44 -2.91"]}, "notes_on_the_results": {"doubts": ["The finer k-mesh moved r²SCAN+rVV10's binding energy from 1.37 to 1.10 eV, so it probably depends on the cell's size too. On that mesh the guest leaves a band partly filled, which at this coverage costs an energy that a lone atom wouldn't pay.", "The finer k-mesh moved r²SCAN+rVV10's barrier from 1.84 to 1.59 eV, so it probably depends on the cell's size too. On that mesh the guest leaves a band partly filled, which at this coverage costs an energy that a lone atom wouldn't pay."]}, "run_times": ["relaxation with r²SCAN+rVV10 in our DFT code (4 atoms): 9 s on 8 vCPUs (AMD EPYC).", "starting structures, relaxed by the learned potential PET-MAD-S 1.6 (64 atoms): 29 s on 4 vCPUs (AMD EPYC).", "r²SCAN+rVV10 relaxations in our DFT code, with searches for lower electronic states, 18 runs (64 to 65 atoms): 48 to 1,184 s each on 16 vCPUs (AMD EPYC, AMD EPYC 9755, Intel Xeon).", "a search for resting places and paths, by the learned potential PET-MAD-S 1.6 (65 atoms): 766 s on 8 vCPUs (Intel Xeon).", "r²SCAN+rVV10 climbing elastic band in our DFT code, with a search for lower electronic states at its top, 9 runs (65 atoms): 1,211 to 3,951 s each on 16 vCPUs (AMD EPYC, AMD EPYC 9755, Intel Xeon).", "single points in our DFT code, with searches for lower electronic states, by r²SCAN+rVV10, rev-vdW-DF2, RPBE, 5 runs (1 to 65 atoms): 197 to 842 s each on 16 vCPUs (AMD EPYC, Intel Xeon, Intel Xeon 6975P-C).", "HSE06+rVV10 single point in our DFT code, started from r²SCAN+rVV10's, with searches for lower electronic states, 3 runs (1 to 65 atoms): 22 to 30 s each on one H100.", "single points in our DFT code, with searches for lower electronic states, by r²SCAN+rVV10 (64 atoms): 140 s on 16 vCPUs (AMD EPYC).", "HSE06+rVV10 single point in our DFT code, started from r²SCAN+rVV10's, with searches for lower electronic states (64 atoms): 27 s on one H200.", "r²SCAN+rVV10 relaxation of the solid metal in our DFT code (1 atoms): 17 s on 8 vCPUs (AMD EPYC)."]}